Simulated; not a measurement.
{"formula": "Sc5Rh4Si10", "space_group": "P4/mbm", "property": "surface energy and work function", "of": {"face": "(1 1 0)", "terminations": ["2 Si, with 2 Sc at 0.32 Å beneath it as cut", "ScSi4, with 2 Rh at 0.63 Å beneath it as cut"]}, "method": {"name": "r²SCAN on a slab", "program": "dft", "known_error": "In our r²SCAN tests, work functions were 0.2 eV too low on average and up to 0.7 (37 faces of 16 crystals), and five elements' mean surface energies within 21% of measurement; compounds' are untested."}, "notes": ["The surface stress is rough: in our test on one face of a metal, it went from 0.8 to 1.9 N/m with the mesh and the thickness.", "The cut breaks 25.5 Sc–Si (2.77 to 3.20 Å), 5.7 Rh–Si (2.34 to 2.45 Å), 5.7 Sc–Rh (3.04 Å) and 2.8 Sc–Sc (3.70 Å) bonds per nm², for the two new faces together.", "The slab's two sides differ, so its energy and stress are their means, and any pair of numbers is in the order of the terminations.", "The slab is bare and stoichiometric. A learned potential (PET-OMat) chose its cut and starting positions, from which r²SCAN relaxed it, with its middle held. A reconstruction may have been missed, and no other thickness was tried."], "values": {"mean_surface_energy_J_per_m2": 1.64, "work_function_eV": [4.47, 4.28], "mean_tensile_surface_stress_averaged_over_directions_N_per_m": 2.7, "outer_atoms_move_out_from_slab_middle_A": [{"Si": 0.07}, {"Si": -0.22, "Sc": -0.12}]}, "structure": {"cell": {"a": 12.341, "c": 4.044}, "sites": [["Sc", "2a", 0, 0, 0], ["Sc", "4h", 0.1137, 0.6137, 0.5], ["Sc", "4h", 0.3256, 0.8256, 0.5], ["Rh", "8i", 0.0205, 0.2458, 0], ["Si", "4g", 0.4341, 0.9341, 0], ["Si", "8i", 0.1637, 0.7992, 0], ["Si", "8j", 0.0039, 0.1537, 0.5]], "relaxed_in": "r²SCAN", "starting_structure": "a calculated one from the Materials Project", "slab": {"atoms": 76, "thickness_A": 17.5, "surface_cell": {"a": 4.04, "b": 17.45, "gamma": 90.0}}}, "ground_state": {"method": "r²SCAN", "program": "dft", "energy_above_hull_meV_per_atom": 32, "magnetic_order": "none"}, "notes_on_the_results": {"notes": ["Another cut of this face gives 1.5 J/m²."]}, "run_times": {"this_property": ["The learned potential PET-OMat, first guess at the structure, which DFT may not use (38 atoms): 12 s on 4 vCPUs (AMD EPYC).", "The learned potential PET-OMat, screening and relaxations of candidate slabs, 4 runs: from 77 s (at most 112 atoms, 1 face) to 3.5 min (at most 200 atoms, 5 faces) on 16 vCPUs, summing to 9.2 min.", "r²SCAN relaxation in a fixed cell, 6 runs (cell with vacuum): from 54 s (38 atoms, 27 k-points, 8 steps) to 9.1 min (152 atoms, 9 k-points, 7 steps) on 16 vCPUs, summing to 22 min.", "r²SCAN single point, 10 runs: from 45 s (38 atoms, 448 k-points) to 5.0 min (152 atoms, 16 k-points, cell with vacuum) on 16 vCPUs (AMD EPYC), summing to 18 min.", "Together these used 13 vCPU-hours.", "These runs were for 6 cuts of its faces together."]}}